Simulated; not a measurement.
{"formula": "Sr3Pt4Si4", "space_group": "Immm", "property": "relaxed structure and formation energy", "method": {"name": "r²SCAN", "program": "our DFT code", "known_error": "On alloys and other crystals with few anions or none in our tests, it missed measured formation enthalpies by 0.05 eV per atom and volumes by 1.5% on average. Its competing phases and elements may have used any of our builds. Put on one zero, their energies agreed within 0.13 meV per atom in nine of ten, but about one magnetic run in fifty ended in another state."}, "notes": ["A learned potential took the relaxation's first steps, and DFT finished it. No distortion of lower symmetry was looked for, except any that an order of spins or orbitals brings, so the crystal may be unstable against one.", "The values with spin–orbit coupling rest on a further run, with no atom moved. All the others leave it out. In our tests on six compounds, our DFT code and VASP differed by 0.01 eV per atom on average in the coupling's effect on the formation energy.", "The hull is built from a list of measured and predicted phases of these elements, in the same method. Most of those were relaxed by a learned potential and then loosely by DFT, which in a few left the potential's cell as it was.", "In our tests the cohesive energies of 22 transition metals missed by 0.4 eV per atom on average, and a compound carries its elements' errors in proportion.", "The states at the Fermi level are averaged over about 0.1 eV.", "A label such as Sr1 counts that element's sites, in the structure's order.", "The formation energy is relative to fcc Sr (ferromagnetic in r²SCAN, unlike the real metal; the moments lower that metal by about 8 meV per Sr atom), fcc Pt and diamond Si.", "Our list of phases has no other structure of this formula, so none was compared."], "values": {"formation_energy_eV_per_atom": -0.972, "energy_above_hull_meV_per_atom": 81, "cohesive_energy_eV_per_atom": 5.22, "band_gap_eV": 0.0, "states_at_fermi_level_per_eV_per_atom": 0.4, "unenhanced_sommerfeld_coefficient_mJ_per_K2_per_mol_of_atoms": 0.94, "density_g_per_cm3": 8.42, "volume_Å3_per_atom": 20.72, "magnetic_order": "none", "formation_energy_with_spin_orbit_eV_per_atom": -0.952, "band_gap_with_spin_orbit_eV": 0.0, "states_at_fermi_level_with_spin_orbit_per_eV_per_atom": 0.4, "dimensions_of_bonding": 3, "is_polar": false, "nearest_neighbours_Å": {"Si–Si": 2.37, "Pt–Si": 2.43, "Sr–Si": 3.22, "Sr–Pt": 3.25}, "neighbours": {"Sr1": "4 Pt at 3.28 Å and 8 Si at 3.29 Å", "Sr2": "6 Si (2 at 3.22 and 4 at 3.35 Å) and 8 Pt (2 at 3.25, 4 at 3.27 and 2 at 3.42 Å) [1 more Si at 3.73 Å]", "Pt1": "4 Si (2 at 2.46 and 2 at 2.50 Å), 4 Pt at 3.08 Å and 4 Sr (2 at 3.25 and 2 at 3.42 Å)", "Pt2": "3 Si (1 at 2.43 and 2 at 2.44 Å) and 6 Sr (4 at 3.27 and 2 at 3.28 Å)", "Si1": "1 Si at 2.37 Å, 2 Pt at 2.44 Å and 6 Sr (2 at 3.22 and 4 at 3.29 Å)", "Si2": "5 Pt (1 at 2.43, 2 at 2.46 and 2 at 2.50 Å) and 4 Sr at 3.35 Å [1 more Sr at 3.73 Å]"}, "lowest_mixture_of_other_formulas": [{"formula": "SrPtSi", "space_group": "P2_13", "share_of_atoms": 0.545, "formation_energy_eV_per_atom": -1.095, "structure_is_from": "the Materials Project"}, {"formula": "SrPt2Si2", "space_group": "C2/c", "share_of_atoms": 0.455, "formation_energy_eV_per_atom": -1.004, "structure_is_from": "our own calculations"}], "energy_above_that_mixture_meV_per_atom": 81}, "structure": {"cell": {"a": 4.232, "b": 4.459, "c": 24.157}, "sites": [["Sr", "2a", 0, 0, 0], ["Sr", "4j", 0.5, 0, 0.1454], ["Pt", "4i", 0, 0, 0.2474], ["Pt", "4j", 0.5, 0, 0.4005], ["Si", "4i", 0, 0, 0.4509], ["Si", "4j", 0.5, 0, 0.2997]], "relaxed_in": "r²SCAN", "before_relaxation": {"source": "a guess, made by putting other elements into a known structure and scaling its cell", "space_group": "Immm", "cell": {"a": 4.305, "b": 4.453, "c": 24.52}, "sites": [["Sr", "2a", 0, 0, 0], ["Sr", "4j", 0.5, 0, 0.1458], ["Pt", "4i", 0, 0, 0.2482], ["Pt", "4j", 0.5, 0, 0.4003], ["Si", "4i", 0, 0, 0.452], ["Si", "4j", 0.5, 0, 0.299]]}}, "notes_on_the_results": {"notes": ["No lower state came from starting with parallel or opposed spins."]}, "run_times": {"relaxation_and_ground_state": ["The learned potential PET-MAD, first guess at the structure, which DFT may not use (11 atoms): 15 s on 4 vCPUs (AMD EPYC).", "Our DFT code, r²SCAN single point, 11 runs (11 atoms): from 11 s (49 k-points, spin-polarised) to 31 s (144 k-points, spin-polarised, light settings) on 4 vCPUs, summing to 3.3 min.", "Our DFT code, r²SCAN single point, 2 runs (22 atoms, spin-polarised, light settings): 14 s (100 k-points) and 18 s (120 k-points) on 16 vCPUs (AMD EPYC).", "Our DFT code, r²SCAN relaxation, 2 runs (11 atoms): 26 s (400 k-points, 4 steps) and 28 s (200 k-points, 5 steps) on 16 vCPUs (Intel Xeon).", "Our DFT code, r²SCAN single point with band energies (11 atoms, 200 k-points, bands at 171 k-points): 12 s on 16 vCPUs (Intel Xeon).", "Our DFT code, r²SCAN single point with density of states (11 atoms, 147 k-points, 1,176-point k-mesh for the density of states): 9 s on 16 vCPUs (AMD EPYC).", "Our DFT code, r²SCAN+SOC single point with density of states (11 atoms, 147 k-points, 1,176-point k-mesh for the density of states): 36 s on 16 vCPUs (AMD EPYC).", "Together these used 52 vCPU-minutes."]}}